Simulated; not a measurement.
{"series": "Crystals of Ni with 2 ligands bound by 3 C", "what_changes": "the ligands, or the crystal's form", "about": "These values are gathered from the members' own records, and the series may have further members that aren't given here. A pair of members is compared in the methods that have both. The methods disagree on it if two put it in opposite orders, each by more than any stated margin, and it's otherwise too close to tell if one is within that margin. Signs are counted likewise. A percentage is null where the mean size is within the margin. Agreement between methods doesn't show that they're right.", "quantities": [{"quantity": "the static energy of sublimation, in kJ/mol", "methods_and_checks": ["Plane-wave PAW DFT in VASP 6.6.1, at 520 eV, without spin–orbit coupling. rev-vdW-DF2 relaxed the crystal, with its cell and in its starting symmetry unless a mode at Γ proved clearly unstable, and the free molecule. r²SCAN-D4, r²SCAN+rVV10 and, in all but the dearest crystals, PBE0-D4 are single points on those structures. The compound is taken to stay this crystal and to evaporate whole: melting, other crystal forms, the loss of a ligand and decomposition weren't calculated, so a value doesn't show that it can be sublimed. In a check against measurements, rev-vdW-DF2 met our marks for enthalpies and temperatures, but missed our mark for changes between like compounds. They're mostly halides, carbonyls, cyclopentadienyls and β-diketonates, with no amide or alkoxide. Some vibrations, single points and gases' shapes were redone after its first scores. On 69 measured crystals the enthalpy's mean error was 13% in rev-vdW-DF2, 13% in r²SCAN-D4, 19% in r²SCAN+rVV10 and 11% in PBE0-D4, with biases of +8%, +3%, +17% and +3%. Part of that is the measurements', as two of one compound differ by 13% on average, in the 39 that have several. In rev-vdW-DF2 the change between 92 like pairs was off by 14 kJ/mol (81% of its mean size), with the right sign in 40 of the 53 changes of 10 kJ/mol or more. On 29, the kelvins at which a measured pressure is reached were off by 8%, 12%, 8% and 12%, in that order of methods, and the pressures by a mean 1.0, 1.6, 1.0 and 1.7 powers of ten. For the 16 metal-organics, hypothetical packings included, log10 of the calculated pressure over the measured one averaged +1.2, +1.9, +0.1 and +2.4, and 9 M(acac)3's entropies of sublimation were 12 to 20% too high, which r²SCAN+rVV10's high enthalpies offset. Hypothetical packings were off by 24% in 25 enthalpies and 15% in 6 temperatures, in rev-vdW-DF2. The worst temperature, ZrBr4's, was off by -44%."], "members": [{"member": "Ni(C13H15)2 (C13H15 is CC(C)(C)[c-]1ccc2ccccc21) in P-1, COD 2231552", "note": "The crystal's energy on its relaxation's coarser mesh and grids differs by 4% of the static energy, so the crystal's structure and any entropy are less sure.", "rev-vdW-DF2": 140.4, "r²SCAN-D4": 128.0, "r²SCAN+rVV10": 146.2, "PBE0-D4": 123.4}, {"member": "Ni(C9H21Si2)2 (C9H21Si2 is C[Si](C)(C)C=C[CH-][Si](C)(C)C) in C2/c, COD 4060428", "rev-vdW-DF2": 127.0, "r²SCAN-D4": 109.0, "r²SCAN+rVV10": 122.7, "PBE0-D4": 110.3}, {"member": "Ni(C9H21Si2)2 (C9H21Si2 is C[Si](C)(C)C=C[CH-][Si](C)(C)C) in C2/c, COD 4100055", "note": "Free Ni(C9H21Si2)2 has 2 modes under 15 cm⁻¹ in size. Unless it's only a group's turning, such a mode swings too far in the harmonic model, and each may overstate the pressure two to four times.", "rev-vdW-DF2": 140.8, "r²SCAN-D4": 121.7, "r²SCAN+rVV10": 137.3, "PBE0-D4": 120.4}, {"member": "Ni(C9H21Si2)2 (C9H21Si2 is C[Si](C)(C)C=C[CH-][Si](C)(C)C) in P2_1/c, COD 4100056", "rev-vdW-DF2": 127.6, "r²SCAN-D4": 110.9, "r²SCAN+rVV10": 125.0, "PBE0-D4": 111.0}], "agreement": {"margin": 2.0, "all methods": {"on_each_member's_sign": {"agree": 4, "disagree": 0}, "on_each_pair's_order": {"agree": 4, "disagree": 0, "too_close_to_tell": 2}}, "r²SCAN-D4 against rev-vdW-DF2": {"on_each_member's_sign": {"agree": 4, "disagree": 0}, "on_each_pair's_order": {"agree": 4, "disagree": 0, "too_close_to_tell": 2}, "mean_difference": -16.6, "mean_absolute_difference_as_percent_of_the_mean_size": 12.4, "mean_absolute_difference_in_changes_between_members_as_percent_of_their_mean_size": 39.5}, "r²SCAN+rVV10 against rev-vdW-DF2": {"on_each_member's_sign": {"agree": 4, "disagree": 0}, "on_each_pair's_order": {"agree": 4, "disagree": 0, "too_close_to_tell": 2}, "mean_difference": -1.15, "mean_absolute_difference_as_percent_of_the_mean_size": 3.0, "mean_absolute_difference_in_changes_between_members_as_percent_of_their_mean_size": 57.6}, "PBE0-D4 against rev-vdW-DF2": {"on_each_member's_sign": {"agree": 4, "disagree": 0}, "on_each_pair's_order": {"agree": 4, "disagree": 0, "too_close_to_tell": 2}, "mean_difference": -17.7, "mean_absolute_difference_as_percent_of_the_mean_size": 13.2, "mean_absolute_difference_in_changes_between_members_as_percent_of_their_mean_size": 21.6}}}, {"quantity": "the temperature at which the crystal's vapour pressure is 133 Pa, in K", "methods_and_checks": ["Plane-wave PAW DFT in VASP 6.6.1, at 520 eV, without spin–orbit coupling. rev-vdW-DF2 relaxed the crystal, with its cell and in its starting symmetry unless a mode at Γ proved clearly unstable, and the free molecule. r²SCAN-D4, r²SCAN+rVV10 and, in all but the dearest crystals, PBE0-D4 are single points on those structures. The compound is taken to stay this crystal and to evaporate whole: melting, other crystal forms, the loss of a ligand and decomposition weren't calculated, so a value doesn't show that it can be sublimed. Every method shares rev-vdW-DF2's harmonic vibrations. The crystal has no thermal expansion or disorder, which overstates the entropy of sublimation and the pressure. The gas is ideal, with one conformer and any mirror image. Above its melting point the real pressure is the liquid's, which is lower. In a check against measurements, rev-vdW-DF2 met our marks for enthalpies and temperatures, but missed our mark for changes between like compounds. They're mostly halides, carbonyls, cyclopentadienyls and β-diketonates, with no amide or alkoxide. Some vibrations, single points and gases' shapes were redone after its first scores. On 69 measured crystals the enthalpy's mean error was 13% in rev-vdW-DF2, 13% in r²SCAN-D4, 19% in r²SCAN+rVV10 and 11% in PBE0-D4, with biases of +8%, +3%, +17% and +3%. Part of that is the measurements', as two of one compound differ by 13% on average, in the 39 that have several. In rev-vdW-DF2 the change between 92 like pairs was off by 14 kJ/mol (81% of its mean size), with the right sign in 40 of the 53 changes of 10 kJ/mol or more. On 29, the kelvins at which a measured pressure is reached were off by 8%, 12%, 8% and 12%, in that order of methods, and the pressures by a mean 1.0, 1.6, 1.0 and 1.7 powers of ten. For the 16 metal-organics, hypothetical packings included, log10 of the calculated pressure over the measured one averaged +1.2, +1.9, +0.1 and +2.4, and 9 M(acac)3's entropies of sublimation were 12 to 20% too high, which r²SCAN+rVV10's high enthalpies offset. Hypothetical packings were off by 24% in 25 enthalpies and 15% in 6 temperatures, in rev-vdW-DF2. The worst temperature, ZrBr4's, was off by -44%."], "members": [{"member": "Ni(C9H21Si2)2 (C9H21Si2 is C[Si](C)(C)C=C[CH-][Si](C)(C)C) in C2/c, COD 4060428", "rev-vdW-DF2": 429.0, "r²SCAN-D4": 366.0, "r²SCAN+rVV10": 413.0, "PBE0-D4": 370.0}, {"member": "Ni(C9H21Si2)2 (C9H21Si2 is C[Si](C)(C)C=C[CH-][Si](C)(C)C) in C2/c, COD 4100055", "note": "Free Ni(C9H21Si2)2 has 2 modes under 15 cm⁻¹ in size. Unless it's only a group's turning, such a mode swings too far in the harmonic model, and each may overstate the pressure two to four times.", "rev-vdW-DF2": 428.0, "r²SCAN-D4": 367.0, "r²SCAN+rVV10": 417.0, "PBE0-D4": 363.0}], "agreement": {"margin": 5.0, "all methods": {"on_each_member's_sign": {"agree": 2, "disagree": 0}, "on_each_pair's_order": {"agree": 0, "disagree": 0, "too_close_to_tell": 1}}, "r²SCAN-D4 against rev-vdW-DF2": {"on_each_member's_sign": {"agree": 2, "disagree": 0}, "on_each_pair's_order": {"agree": 0, "disagree": 0, "too_close_to_tell": 1}, "mean_difference": -62.0, "mean_absolute_difference_as_percent_of_the_mean_size": 14.5, "mean_absolute_difference_in_changes_between_members_as_percent_of_their_mean_size": null}, "r²SCAN+rVV10 against rev-vdW-DF2": {"on_each_member's_sign": {"agree": 2, "disagree": 0}, "on_each_pair's_order": {"agree": 0, "disagree": 0, "too_close_to_tell": 1}, "mean_difference": -13.5, "mean_absolute_difference_as_percent_of_the_mean_size": 3.2, "mean_absolute_difference_in_changes_between_members_as_percent_of_their_mean_size": null}, "PBE0-D4 against rev-vdW-DF2": {"on_each_member's_sign": {"agree": 2, "disagree": 0}, "on_each_pair's_order": {"agree": 0, "disagree": 0, "too_close_to_tell": 1}, "mean_difference": -62.0, "mean_absolute_difference_as_percent_of_the_mean_size": 14.5, "mean_absolute_difference_in_changes_between_members_as_percent_of_their_mean_size": null}}}]}